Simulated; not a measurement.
{"formula": "AlPO4", "space_group": "P2/c", "property": "orbital make-up of the electronic states", "method": {"name": "r²SCAN, with Löwdin's projections of the states", "program": "our DFT code", "known_error": "In our tests on 61 crystals, our DFT code and VASP agreed within 0.05 eV on a centre and 1 point on a share nine times in ten, but another choice of orbitals often changes a share by 10 to 60% of itself, and typically moves a centre by 0.1 eV, or by 0.3 for an early metal's d and 0.7 for a metal's p."}, "notes": ["Our DFT code projects the states on free atoms' orbitals, made orthogonal by Löwdin's method, and our own script averages over energy, so counts and shares are approximate.", "A shell's centre is the mean energy of the middle 80% of its filled states, over all its element's atoms, and its marks are the means around their 10% and 90% points. Its count includes its share of the bonds, so a formally empty shell has one too.", "What a shell has below the lowest energy that is counted, as in the 2s bands of N, O and F, is left out, so its count can be short.", "Energies are from the valence-band top, and states are counted down to −12 eV. A shell may have gaps between its marks, so its centre is a mean and needn't be a level. Weight in a distant band can pull a mark far out, and the centre too.", "The shares of the highest filled and the lowest empty state are means over any states that are degenerate with them. Those within 0.3 eV can differ, since a flatter band nearby can outweigh that state.", "The remaining notes are on the crystal's structure and ground state.", "The gap in r²SCAN is typically 20 to 30% too narrow, by our tests."], "caution": "Some of these results are doubtful; see the notes after them.", "values": {"filled_shells": {"Al 3p": {"electrons_per_atom": 0.7, "centre_eV": -4.32, "lower_mark_eV": -7.4, "upper_mark_eV": -1.3}, "P 3p": {"electrons_per_atom": 1.1, "centre_eV": -5.13, "lower_mark_eV": -6.5, "upper_mark_eV": -2.3}, "O 2p": {"electrons_per_atom": 5.1, "centre_eV": -2.62, "lower_mark_eV": -6.5, "upper_mark_eV": -0.3}}, "shares_within_0.3_eV_of_the_valence_band_top_percent": {"O 2p": 98, "the rest": 1}, "shares_within_0.3_eV_of_the_conduction_band_bottom_percent": {"Al 3p": 6, "O 2p": 3, "P 3p": 1, "the rest": 90}, "shares_of_the_highest_filled_state_percent": {"O 2p": 99, "the rest": 1}, "shares_of_the_lowest_empty_state_percent": {"O 2p": 2, "the rest": 98}}, "structure": {"cell": {"a": 10.88, "b": 4.872, "c": 8.74, "beta": 90.26}, "sites": [["Al", "2e", 0, 0.0372, 0.25], ["Al", "4g", 0.3342, 0.2446, 0.9844], ["P", "2f", 0.5, 0.4623, 0.25], ["P", "4g", 0.1668, 0.2605, 0.5154], ["O", "4g", 0.0689, 0.2374, 0.3904], ["O", "4g", 0.1145, 0.1649, 0.6683], ["O", "4g", 0.205, 0.4395, 0.0307], ["O", "4g", 0.2809, 0.0916, 0.4731], ["O", "4g", 0.3977, 0.3546, 0.8127], ["O", "4g", 0.4473, 0.2777, 0.1247]], "relaxed_in": "r²SCAN", "starting_structure": "a measured one from the Crystallography Open Database"}, "ground_state": {"method": "r²SCAN", "program": "our DFT code", "energy_above_hull_meV_per_atom": 0, "magnetic_order": "none"}, "notes_on_the_results": {"notes": ["The rest of the states lies in shells that aren't named, such as most elements' outer s, or in no orbital, as between the atoms. At the conduction-band bottom it is so large that the named shells are a poor description."]}, "run_times": {"this_property": ["Our DFT code, r²SCAN single point with density of states (36 atoms, 45 k-points, 420-point k-mesh for the density of states): 42 s on 16 vCPUs (AMD EPYC)."]}}